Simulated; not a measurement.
{"formula": "Cu4Zn3", "space_group": "R-3", "property": "orbital make-up of the electronic states", "method": {"name": "r²SCAN, with Löwdin's projections of the states", "program": "our DFT code", "known_error": "In our tests on 61 crystals, our DFT code and VASP agreed within 0.05 eV on a centre and 1 point on a share nine times in ten, but another choice of orbitals often changes a share by 10 to 60% of itself, and typically moves a centre by 0.1 eV, or by 0.3 for an early metal's d and 0.7 for a metal's p."}, "notes": ["Our DFT code projects the states on free atoms' orbitals, made orthogonal by Löwdin's method, and our own script averages over energy, so counts and shares are approximate.", "A shell's centre is the mean energy of the middle 80% of its filled states, over all its element's atoms, and its marks are the means around their 10% and 90% points. Its count includes its share of the bonds, so a formally empty shell has one too.", "In our tests against measurement (in arXiv:1505.05245 and arXiv:2007.11150), r²SCAN put the d states of Zn and Cd 1.6 to 3.2 eV too high.", "Energies are from the Fermi level, and states are counted down to −12 eV, or −17 for Zn 3d. A shell may have gaps between its marks, so its centre is a mean and needn't be a level. Weight in a distant band can pull a mark far out, and the centre too.", "Densities of states are of both spins, and are converged to about 5%, except beside narrow peaks and in dips. Those at the Fermi level are averaged over about 0.1 eV, so beside a steep edge they take in its tail."], "caution": "Some of these results are doubtful; see the notes after them.", "values": {"filled_shells": {"Cu 3d": {"electrons_per_atom": 9.8, "centre_eV": -3.32, "lower_mark_eV": -4.5, "upper_mark_eV": -2.3}, "Zn 3d": {"electrons_per_atom": 10.0, "centre_eV": -7.73, "lower_mark_eV": -8.1, "upper_mark_eV": -7.1}}, "states_at_the_fermi_level_per_eV_per_atom": 0.25, "mean_states_per_eV_per_atom_in_ranges_from_the_fermi_level": {"−1.5 to 0 eV": 0.31, "−0.3 to 0 eV": 0.26, "0 to 0.3 eV": 0.24, "0 to 1.5 eV": 0.21}, "shares_at_the_fermi_level_percent": {"Cu 3d": 18, "Zn 3d": 1, "the rest": 81}, "states_at_the_fermi_level_per_eV_per_atom_of_its_element": {"Cu 3d": 0.078, "Zn 3d": 0.007}}, "structure": {"cell": {"a": 10.878, "c": 5.038}, "sites": [["Cu", "3a", 0, 0, 0], ["Cu", "3b", 0, 0, 0.5], ["Cu", "18f", 0.047, 0.2373, 0.1651], ["Zn", "18f", 0.0468, 0.2364, 0.6678]], "relaxed_in": "r²SCAN", "starting_structure": "a calculated one from the Alexandria database"}, "ground_state": {"method": "r²SCAN", "program": "our DFT code", "energy_above_hull_meV_per_atom": 9, "magnetic_order": "none"}, "notes_on_the_results": {"notes": ["Within 1.5 eV of the Fermi level the density of states, per eV and atom and averaged over about 0.1 eV, is highest (0.40) at the lower end of that range. Within 1.5 eV of the Fermi level it is lowest (0.17) at the upper end of that range.", "The rest of the states lies in shells that aren't named, such as most elements' outer s, or in no orbital, as between the atoms. At the Fermi level it is so large that the named shells are a poor description. Most metals' empty p shells aren't projected on, so their neighbours' counts and shares take in part of that weight."]}, "run_times": {"this_property": ["Our DFT code, r²SCAN single point with density of states (14 atoms, 8×8×8 k-mesh, 15×15×15 k-mesh for the density of states): 45 s on 16 vCPUs (AMD EPYC)."]}}